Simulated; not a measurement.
{"formula": "Cu2P2O7", "space_group": "C2/c", "property": "pair of antisites", "of": {"defect": "O and P on each other's sites", "ends_as": "another defect, in which an exchanged atom lies far from the site that it was given", "charge": 0}, "method": {"name": "r²SCAN supercell, relaxed in a fixed cell", "program": "dft", "known_error": "It wasn't checked against measurement; in our tests larger cells changed it by up to 0.52 eV, and may change it by more where the two atoms aren't neighbours or leave their sites."}, "notes": ["Two nearby atoms of unlike elements, from among O and P, were exchanged in an antiferromagnetic supercell of 132 atoms that repeats every 10.7 Å, and all atoms were relaxed in the fixed cell.", "Only the neutral defect was calculated, though in a crystal with a gap a charged one may cost less.", "An element's sites are numbered in the order in which the structure lists them.", "The remaining notes are on the crystal's structure and ground state.", "r²SCAN can choose the wrong magnetic order, or give one to a crystal that really has none."], "caution": "Some of these results are doubtful; see the notes after them.", "values": {"energy_to_exchange_two_nearby_atoms_eV": 10.91}, "structure": {"cell": {"a": 7.034, "b": 8.111, "c": 9.225, "beta": 110.72}, "sites": [["Cu", "8f", 0.0244, 0.1867, 0.4915], ["P", "8f", 0.1925, 0.4887, 0.7067], ["O", "4e", 0, 0.5599, 0.25], ["O", "8f", 0.1277, 0.0009, 0.137], ["O", "8f", 0.164, 0.3509, 0.121], ["O", "8f", 0.2229, 0.3432, 0.6134]], "relaxed_in": "r²SCAN", "starting_structure": "a measured one from the Crystallography Open Database"}, "ground_state": {"method": "r²SCAN", "program": "dft", "energy_above_hull_meV_per_atom": 0, "magnetic_order": "antiferromagnetic"}, "notes_on_the_results": {"notes": ["Those differ slightly, which adds to the error of any difference between the runs, and can by itself fail a check.", "The cheapest pair that stays exchanged is O1–P (1.59 Å), whose exchange takes 10.91 eV.", "The exchanged P ends 0.9 Å and the exchanged O ends 1.2 Å from the site that it was given, so the energy is that of what the swap turns into, and not of a plain pair of antisites. The distances that shorten by 0.4 Å or more, to under 3.6 Å, are 1 O–P from 2.50 to 1.54 Å, 1 Cu–O from 3.18 to 1.85 Å, 1 Cu–Cu from 4.05 to 3.19 Å, 1 Cu–P from 3.72 to 2.94 Å, 1 Cu–O from 3.11 to 2.51 Å, 1 Cu–P from 3.90 to 3.33 Å and 14 more, which may include new bonds. In all, 1 Cu, 2 O and 1 P move by 0.6 to 1.2 Å.", "The crystal's gap in r²SCAN is 1.61 eV, and the swap leaves 1.0 electrons in it, about 0.7 eV above the valence band. Its empty levels lie down to about 0.3 eV under the conduction band, and further filled levels lie up to about 0.3 eV above the valence band.", "A learned potential (PET-OMat) finds that O1–P (1.59 Å) goes back, so DFT started that pair from the undistorted crystal. Also relaxed: O2–P (1.55 Å), 0.03 eV higher; O1–P (3.99 Å), 2.52 eV higher; O2–P (3.34 Å), 3.13 eV higher. O3–P (1.50 Å), O4–P (1.52 Å), O3–P (3.16 Å) and O4–P (3.27 Å) don't count, since on relaxing one of the two atoms goes back to its own site. But the exchange of O4–P (1.52 Å) then leaves another defect, with an atom of O 0.9 Å from the nearest O site. That takes only about 6.2 eV, on the relaxation's k-points and with no further check, so the crystal may disorder more easily than its swap suggests. O1–P (3.99 Å), which is much dearer, fails a check, so its own energy is unsure. Of the 59 atoms over 5.0 Å away, it moves 1 by more than the 0.5 Å that is allowed. The largest such move is O's 1.34 Å, so the supercell may be too small for it, or the crystal unstable. Further pairs were relaxed only with that potential, which puts O3–P (3.36 Å), O1–P (4.20 Å), O2–P (3.79 Å) and 2 more higher, though it can misrank them. The relaxation kept any symmetry that the pair has, which may be all that stops its atoms from going back.", "The remaining notes are on the crystal's structure and ground state.", "Without a U, the gap in r²SCAN of a compound with moments on an open d shell can be several times too narrow."]}, "run_times": {"this_property": ["The learned potential PET-OMat, relaxations of a supercell with an antisite pair, 2 runs (132 atoms): 4.7 min (4 defect positions) and 6.0 min (9 defect positions) on 16 vCPUs (AMD EPYC).", "r²SCAN relaxation in a fixed cell, 8 runs (132 atoms, 8 k-points, spin-polarised): from 2.6 min (7 steps) to 13 min (28 steps) on 16 vCPUs (AMD EPYC), summing to 63 min.", "r²SCAN relaxation in a fixed cell, 2 runs (132 atoms, 8 k-points, spin-polarised): 2.2 h (22 steps) and 6.4 h (55 steps) on 16 vCPUs (AMD EPYC).", "r²SCAN single point, 8 runs (spin-polarised): from 15 s (44 atoms, 24 k-points) to 3.1 min (132 atoms, 8 k-points) on 16 vCPUs (AMD EPYC), summing to 15 min.", "Together these used 161 vCPU-hours.", "Its runs, timed or not, include those on the perfect crystal."]}}